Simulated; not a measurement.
{"formula": "Mn4Co8GeSi3", "space_group": "R-3m", "property": "magnetic moments under pressure", "method": {"name": "r²SCAN, from cells of slightly less and more volume with the shape and atoms relaxed, at 0 K", "program": "dft", "known_error": "In our tests of r²SCAN on three strongly magnetic metals, the net moment's fall with pressure was within 12% of the measured one in two of them, but three times too small in YFe₂, and in 29 crystals whose d ln m/d ln V was 1 or more, another meta-GGA found no magnetic order in half, and typically differed by a factor of two in the rest."}, "notes": ["The remaining notes are on the crystal's structure and ground state.", "r²SCAN puts the magnetic metals Cr, Fe and Co too low in energy beside many of their compounds, so one that has been made can seem unstable, most of all where that element is among its competing phases.", "r²SCAN can give a metal moments that are too large, or that the real one lacks, and can choose the wrong order."], "values": {"log_moment_slope_with_log_volume": 0.27, "hydrostatic_bulk_modulus_GPa": 231}, "structure": {"cell": {"a": 3.966, "c": 38.876}, "sites": [["Mn", "6c", 0, 0, 0.1254], ["Mn", "6c", 0, 0, 0.3757], ["Co", "6c", 0, 0, 0.0638], ["Co", "6c", 0, 0, 0.1874], ["Co", "6c", 0, 0, 0.3116], ["Co", "6c", 0, 0, 0.438], ["Ge", "3a", 0, 0, 0], ["Si", "3b", 0, 0, 0.5], ["Si", "6c", 0, 0, 0.2495]], "relaxed_in": "r²SCAN", "starting_structure": "a guess, made by putting other elements into another crystal's structure, and relaxing or resizing it with learned potentials"}, "ground_state": {"method": "r²SCAN", "program": "dft", "energy_above_hull_meV_per_atom": 1, "magnetic_order": "ferromagnetic"}, "notes_on_the_results": {"notes": ["With 2% less and more volume (steps of 0.02 in ln V), and the shape and atoms relaxed, in the same magnetic order, the pressure changes by +4.83 and −4.39 GPa, which is a bulk modulus of 231 GPa. Each 1% of volume changes a by 0.33% and c by 0.34%.", "The integral of the spin density's size, which is 1.43 μB per atom, changes by −0.53% when squeezed and by +0.54% when stretched, so d ln m/d ln V is 0.27. The net moment changes by 0.000 and +0.003 μB per formula unit."]}, "run_times": {"this_property": ["r²SCAN relaxation in a fixed cell, 5 runs (16 atoms, 675 k-points, spin-polarised): from 19 s (1 step) to 72 s (3 steps) on 16 vCPUs, summing to 4.2 min."]}}